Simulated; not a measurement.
{"formula": "CaFe2O4", "space_group": "I4_1/amd", "property": "magnetic ground state among collinear orders", "method": {"name": "r²SCAN+U (U = 2.5 eV on Fe)", "program": "dft", "known_error": "On oxides and halides with a U in our tests, it told rightly whether a magnet has a net moment or is an antiferromagnet in 158 of 184, missed measured ordered moments by 0.3 μB on average, and gave an order to 10 of 11 that really have none. Its competing phases and elements may have used any of our builds. Put on one zero, their energies agreed within 0.13 meV per atom in nine of ten, but about one magnetic run in fifty ended in another state."}, "notes": ["The moments are spins alone, and a site's is that within a sphere whose radius is about 0.4 of its atom's shortest bond.", "In our tests on oxides, the gap in r²SCAN with a U missed measured ones by 0.5 eV on average, and was about as often too wide as too narrow."], "caution": "Some of these results are doubtful; see the notes after them.", "structure": {"origin_choice": 2, "cell": {"a": 6.252, "c": 8.735}, "sites": [["Ca", "4a", 0, 0.75, 0.125], ["Fe", "8d", 0, 0, 0.5], ["O", "16h", 0, 0.0373, 0.2667]], "relaxed_in": "r²SCAN+U (U = 2.5 eV on Fe)", "starting_structure": "a calculated one from the Materials Project"}, "values": {"magnetic_order": "antiferromagnetic", "kind_of_order_is_decided_in_this_method": true, "net_moment_μB_per_formula_unit": 0.0, "site_moments_μB": {"Fe": [4.02, -4.02], "O": [0.09, -0.09]}, "list_of_orders": [{"order": "the ground state's order (spins opposed in 2/3 of the Fe–Fe pairs at 3.12 Å and 1/3 at 5.40 Å)", "energy_meV_per_magnetic_atom": -14.5}, {"order": "spins opposed in 1/3 of the Fe–Fe pairs at 3.12 Å and 2/3 at 5.40 Å", "energy_meV_per_magnetic_atom": -10.1}, {"order": "spins opposed in 2/3 of the Fe–Fe pairs at 3.12 Å and 2/3 at 5.40 Å", "energy_meV_per_magnetic_atom": -8.3}, {"order": "spins opposed in half of the Fe–Fe pairs at 3.12 Å and half at 5.40 Å", "energy_meV_per_magnetic_atom": -6.2}, {"order": "parallel spins", "energy_meV_per_magnetic_atom": 0}]}, "ground_state": {"method": "r²SCAN+U", "program": "dft", "energy_above_hull_meV_per_atom": 84}, "notes_on_the_results": {"notes": ["By their coarse meshes of k-points, the list's energies can be several meV off.", "The crystal's relaxation began in space group P-1 with 14 atoms in the primitive cell, and ended within 0.03 Å of the higher symmetry of space group I4_1/amd.", "The crystal lies 84 meV per atom above another structure of this formula, one from the Materials Project in space group Pnma.", "Spins are opposed in half of the Fe–Fe pairs at 3.11 Å and in all at 3.13 Å. The spins form (111) layers 1.0 Å apart, two up and two down.", "This is the lowest state found from six collinear starts. The list's distances and energies, per Fe, are from rougher runs with fewer k-points, on the structure relaxed from parallel spins. With the two compared states relaxed and with the full k-points, this state lies 16.6 meV per Fe below parallel spins. The list leaves out the state without moments, which lies at +2726."]}}